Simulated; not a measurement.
{"material": "amorphous B₂O₃ on InP", "family": "amorphous insulators on silicon, germanium and other cubic channels", "design": {"channel": "InP", "host": "B", "guest": null, "share": 0.3, "nitrogen": 0}, "what": "one periodic stack of amorphous B₂O₃ and InP(001), with two interfaces", "formula": "In48B72O120P40", "method": "A stack is periodic, with two abrupt interfaces on InP(001), and has no native oxide, interlayer, hydrogen or fixed charge. Both of the channel's faces end in In. The insulator has just enough extra anions to take the electrons of the faces' cut bonds. The insulator was melted and quenched between the faces by the learned potential PET-MAD, with every mass set to 25 u, under restraints that keep the channel whole, its back bonds free of anions, the anions apart and the film unpolarised. Then r²SCAN relaxed it for up to about eight steps at one k-point, with the channel's inner planes held, and lined up the two sides by the potentials at their atoms. The insulator's edges are medians over 6 cells of the glass alone, which PET-MAD quenched and r²SCAN relaxed. They are from PBE0 with 1/ε∞ of exact exchange, in one snapshot of PET-MAD's zero-point and 300 K vibrations. The channel's edges are HSE06's at r²SCAN's lattice, with the valence edge raised as spin–orbit coupling raises r²SCAN's. The code is our DFT code, but for the channel's lattice and spin–orbit shift and the glass's ε∞, which are VASP's.", "check_against_measurements": {"summary": "This method failed its check, against internal photoemission from one group on 12 channels and photoemission from seven groups on silicon. Between channels, a change in the insulator's conduction edge over the channel's valence edge was 0.68 eV off (root mean square), where 0.5 was allowed and predicting no change gives 0.70. A change of insulator was 0.69 eV off for electrons, against 0.64, and 0.87 for holes, against 0.92. Without silica, both were about twice as far off as predicting no change. Against internal photoemission, the conduction edges of insulators other than silica lay 0.5 eV too low on silicon, on average, and 0.5 eV too high on germanium. Barriers for holes were 0.7 eV too high on average, and Al₂O₃'s and HfO₂'s on silicon 0.9 to 2.3 eV too high. Nine of the alloy channels weren't compared, SiGe among them. The channel's gap, which the barrier for electrons subtracts, is unchecked, as are the density, the permittivity and the bonds.", "properties": {}}, "caveats": ["The potential feels no long-range field, and it sets where the ions near the interface end up, and so the interface's dipole. Melting eight pairs again in r²SCAN moved their mean barriers by up to 0.7 eV, and the standard errors leave that out.", "A stack has a gap if r²SCAN gives it over 0.3 eV at its one k-point. The others are averaged in, and the mean is unsound if they are the majority.", "By our own rule, a cell is partly crystallised if its cations' strongest Bragg peak is over half a perfect crystal's. Glassy ones have 0.15 to 0.4 of it, and some lie between.", "The hybrid's gaps of these glasses can miss those of real films by about 2 eV either way. Silica's is 9.9 eV against a measured 8.9 (Afanas'ev and Stesmans, 2000)."], "this_stack": {"electron_barrier_ev": 3.832, "hole_barrier_ev": 5.222, "r2scan_gap_at_one_k_point_ev": 1.657}, "mean_of_all_stacks": {"electron_barrier_ev": 5.051, "hole_barrier_ev": 4.004, "percent_with_a_gap": 100.0}, "partly_crystallised": false, "strongest_bragg_peak_of_the_cations": 0.107, "mean_atom_of_the_channel_faces": {"bonds_to_insulator_anions": 2.562, "bonds_to_insulator_cations": 0.0, "bonds_along_the_face": 0.0, "share_with_under_four_bonds": 0.062}, "largest_force_left_ev_angstrom": 0.077, "quench_ps": 14.1, "structure_from_learned_potential": {"lattice_angstrom": [[11.81, 0.0, 0.0], [0.0, 11.81, 0.0], [0.0, 0.0, 34.647]], "sites_fractional": [["In", 0.0176, 0.0335, 0.4314], ["In", 0.2052, 0.2483, 0.4432], ["In", 0.9855, 0.4981, 0.4222], ["In", 0.2747, 0.7775, 0.4285], ["In", 0.5075, 0.0143, 0.416], ["In", 0.7394, 0.2475, 0.4204], ["In", 0.5007, 0.5101, 0.4315], ["In", 0.7291, 0.727, 0.4374], ["P", 0.1294, 0.3728, 0.3857], ["P", 0.3626, 0.1422, 0.3865], ["P", 0.1266, 0.8815, 0.3873], ["P", 0.377, 0.6294, 0.3856], ["P", 0.6189, 0.3838, 0.3833], ["P", 0.8787, 0.1233, 0.3831], ["P", 0.636, 0.8684, 0.3862], ["P", 0.8641, 0.6304, 0.3841], ["In", 0.0036, 0.2529, 0.3415], ["In", 0.252, 0.0038, 0.3428], ["In", 0.0018, 0.7526, 0.3438], ["In", 0.2524, 0.501, 0.3426], ["In", 0.4958, 0.2512, 0.342], ["In", 0.7531, 0.9968, 0.3413], ["In", 0.503, 0.7508, 0.3418], ["In", 0.751, 0.5009, 0.3408], ["P", 0.125, 0.125, 0.2982], ["P", 0.375, 0.375, 0.2982], ["P", 0.125, 0.625, 0.2982], ["P", 0.375, 0.875, 0.2982], ["P", 0.625, 0.125, 0.2982], ["P", 0.875, 0.375, 0.2982], ["P", 0.625, 0.625, 0.2982], ["P", 0.875, 0.875, 0.2982], ["In", 0.0, 0.0, 0.2556], ["In", 0.25, 0.25, 0.2556], ["In", 0.0, 0.5, 0.2556], ["In", 0.25, 0.75, 0.2556], ["In", 0.5, 0.0, 0.2556], ["In", 0.75, 0.25, 0.2556], ["In", 0.5, 0.5, 0.2556], ["In", 0.75, 0.75, 0.2556], ["P", 0.125, 0.375, 0.213], ["P", 0.375, 0.125, 0.213], ["P", 0.125, 0.875, 0.213], ["P", 0.375, 0.625, 0.213], ["P", 0.625, 0.375, 0.213], ["P", 0.875, 0.125, 0.213], ["P", 0.625, 0.875, 0.213], ["P", 0.875, 0.625, 0.213], ["In", 0.0, 0.25, 0.1704], ["In", 0.25, 0.0, 0.1704], ["In", 0.0, 0.75, 0.1704], ["In", 0.25, 0.5, 0.1704], ["In", 0.5, 0.25, 0.1704], ["In", 0.75, 0.0, 0.1704], ["In", 0.5, 0.75, 0.1704], ["In", 0.75, 0.5, 0.1704], ["P", 0.125, 0.125, 0.1278], ["P", 0.375, 0.375, 0.1278], ["P", 0.125, 0.625, 0.1278], ["P", 0.375, 0.875, 0.1278], ["P", 0.625, 0.125, 0.1278], ["P", 0.875, 0.375, 0.1278], ["P", 0.625, 0.625, 0.1278], ["P", 0.875, 0.875, 0.1278], ["In", 0.9985, 0.0022, 0.0845], ["In", 0.253, 0.2461, 0.0873], ["In", 0.9972, 0.5018, 0.0869], ["In", 0.2532, 0.7493, 0.086], ["In", 0.5044, 0.9966, 0.0844], ["In", 0.7467, 0.2505, 0.0844], ["In", 0.5025, 0.4973, 0.0858], ["In", 0.7505, 0.7504, 0.0848], ["P", 0.1203, 0.3692, 0.0481], ["P", 0.3769, 0.1256, 0.0441], ["P", 0.1225, 0.8657, 0.0439], ["P", 0.3851, 0.6305, 0.0443], ["P", 0.6131, 0.3663, 0.0424], ["P", 0.878, 0.1343, 0.0417], ["P", 0.6305, 0.8752, 0.0394], ["P", 0.8722, 0.6181, 0.0436], ["In", 0.0056, 0.2631, 0.9975], ["In", 0.2366, 0.008, 0.0076], ["In", 0.9857, 0.7506, 0.0014], ["In", 0.2455, 0.5022, 0.0133], ["In", 0.4731, 0.2599, 0.9951], ["In", 0.7818, 0.9825, 0.0004], ["In", 0.5395, 0.7153, 0.9993], ["In", 0.7416, 0.4928, 0.0031], ["B", 0.9588, 0.1519, 0.5602], ["O", 0.4715, 0.5053, 0.5644], ["O", 0.6036, 0.26, 0.83], ["O", 0.1698, 0.2698, 0.5378], ["O", 0.8311, 0.8902, 0.574], ["B", 0.0139, 0.648, 0.7635], ["B", 0.5792, 0.9968, 0.7606], ["O", 0.0045, 0.2828, 0.682], ["O", 0.1005, 0.3153, 0.9502], ["B", 0.471, 0.2376, 0.6104], ["O", 0.4186, 0.5911, 0.7246], ["B", 0.4403, 0.0327, 0.5906], ["O", 0.2016, 0.4027, 0.486], ["O", 0.0602, 0.5423, 0.472], ["B", 0.9216, 0.8306, 0.5876], ["B", 0.0559, 0.2652, 0.7165], ["O", 0.06, 0.8151, 0.901], ["O", 0.4951, 0.9931, 0.9407], ["B", 0.0707, 0.5845, 0.9489], ["O", 0.7608, 0.6682, 0.712], ["B", 0.4235, 0.9025, 0.9509], ["O", 0.1351, 0.0518, 0.8375], ["B", 0.2083, 0.7039, 0.7711], ["O", 0.4483, 0.3693, 0.4603], ["B", 0.3994, 0.9455, 0.4869], ["O", 0.8953, 0.8772, 0.9776], ["O", 0.8759, 0.5243, 0.5877], ["O", 0.3358, 0.3838, 0.5405], ["B", 0.9885, 0.725, 0.904], ["B", 0.4808, 0.9987, 0.7008], ["O", 0.9452, 0.9503, 0.4752], ["O", 0.121, 0.9401, 0.5103], ["B", 0.9091, 0.9192, 0.7782], ["B", 0.3324, 0.8656, 0.6799], ["O", 0.7305, 0.6668, 0.8866], ["B", 0.3742, 0.4906, 0.5435], ["O", 0.0994, 0.7134, 0.7808], ["B", 0.6616, 0.6986, 0.6101], ["O", 0.3855, 0.7659, 0.691], ["B", 0.6047, 0.1591, 0.4879], ["O", 0.6304, 0.2618, 0.7131], ["B", 0.3562, 0.6849, 0.7161], ["O", 0.7404, 0.3814, 0.5999], ["O", 0.3181, 0.507, 0.7973], ["B", 0.5557, 0.5846, 0.5628], ["B", 0.0168, 0.4536, 0.7344], ["B", 0.7204, 0.9269, 0.8028], ["O", 0.9904, 0.6684, 0.9398], ["B", 0.7241, 0.8575, 0.5642], ["O", 0.1118, 0.166, 0.7252], ["B", 0.3177, 0.335, 0.7162], ["O", 0.1806, 0.0626, 0.4579], ["O", 0.6079, 0.6029, 0.5984], ["O", 0.0402, 0.537, 0.7604], ["B", 0.1027, 0.4628, 0.4952], ["O", 0.0412, 0.9456, 0.6847], ["O", 0.3956, 0.9623, 0.6782], ["O", 0.4262, 0.6096, 0.8433], ["O", 0.8619, 0.3805, 0.9729], ["O", 0.6157, 0.1864, 0.8938], ["B", 0.8745, 0.9279, 0.8466], ["O", 0.2196, 0.8666, 0.6744], ["O", 0.4567, 0.4476, 0.9265], ["B", 0.0568, 0.9938, 0.6032], ["B", 0.9054, 0.7233, 0.5066], ["O", 0.9839, 0.9278, 0.7489], ["O", 0.2592, 0.7143, 0.4822], ["O", 0.2802, 0.3904, 0.6828], ["O", 0.6854, 0.1347, 0.5152], ["O", 0.2595, 0.4063, 0.9189], ["O", 0.3139, 0.5828, 0.5298], ["O", 0.0561, 0.3488, 0.7441], ["B", 0.8409, 0.1487, 0.9349], ["O", 0.3528, 0.3934, 0.9802], ["B", 0.799, 0.1482, 0.5121], ["O", 0.0137, 0.887, 0.6016], ["B", 0.399, 0.063, 0.9461], ["B", 0.8542, 0.4358, 0.8671], ["O", 0.3868, 0.8035, 0.8564], ["O", 0.6612, 0.792, 0.5879], ["O", 0.3096, 0.9899, 0.5055], ["O", 0.972, 0.1625, 0.8525], ["O", 0.5916, 0.6375, 0.5307], ["O", 0.8984, 0.3988, 0.6404], ["O", 0.0302, 0.2193, 0.4619], ["O", 0.9159, 0.9474, 0.883], ["O", 0.8385, 0.2541, 0.9193], ["B", 0.9547, 0.3861, 0.6732], ["O", 0.0883, 0.501, 0.9236], ["O", 0.6203, 0.1292, 0.4493], ["O", 0.6446, 0.6049, 0.9746], ["O", 0.9126, 0.6937, 0.7548], ["O", 0.024, 0.0862, 0.5832], ["O", 0.4696, 0.3726, 0.8642], ["B", 0.0484, 0.125, 0.8263], ["B", 0.3519, 0.3077, 0.666], ["O", 0.3951, 0.9069, 0.4492], ["O", 0.5932, 0.7806, 0.4828], ["O", 0.3008, 0.3626, 0.7532], ["B", 0.1476, 0.4002, 0.9315], ["O", 0.8504, 0.446, 0.9073], ["O", 0.5397, 0.707, 0.8874], ["B", 0.2548, 0.3295, 0.5163], ["O", 0.3949, 0.3031, 0.6309], ["O", 0.9487, 0.9229, 0.8158], ["O", 0.0468, 0.4284, 0.5282], ["O", 0.1065, 0.1004, 0.9826], ["O", 0.6415, 0.3862, 0.659], ["O", 0.8714, 0.6396, 0.5322], ["B", 0.6541, 0.3447, 0.622], ["O", 0.7725, 0.1697, 0.8505], ["O", 0.4355, 0.797, 0.9606], ["B", 0.5996, 0.1526, 0.7176], ["O", 0.5833, 0.6201, 0.6874], ["B", 0.0165, 0.9229, 0.9007], ["O", 0.8349, 0.2067, 0.4792], ["O", 0.8352, 0.534, 0.8477], ["O", 0.6118, 0.2198, 0.9623], ["B", 0.5079, 0.4446, 0.8914], ["B", 0.8527, 0.3616, 0.9339], ["O", 0.9777, 0.2663, 0.5585], ["B", 0.4524, 0.7084, 0.863], ["O", 0.9367, 0.1154, 0.9529], ["B", 0.8391, 0.4382, 0.6091], ["B", 0.4302, 0.2807, 0.4827], ["B", 0.3546, 0.411, 0.9405], ["O", 0.379, 0.2462, 0.7], ["O", 0.9838, 0.8017, 0.5201], ["B", 0.1952, 0.0008, 0.8084], ["B", 0.8577, 0.7234, 0.7206], ["B", 0.0441, 0.0678, 0.9516], ["O", 0.3791, 0.1691, 0.9521], ["O", 0.0396, 0.1571, 0.7887], ["B", 0.8901, 0.6278, 0.5706], ["O", 0.6301, 0.5956, 0.4617], ["O", 0.1427, 0.0061, 0.6304], ["B", 0.3108, 0.8121, 0.8273], ["O", 0.9611, 0.473, 0.7005], ["O", 0.1977, 0.0432, 0.7719], ["O", 0.7945, 0.9172, 0.7722], ["O", 0.5394, 0.4382, 0.715], ["B", 0.8736, 0.2256, 0.8498], ["B", 0.1363, 0.9394, 0.6622], ["O", 0.8661, 0.7278, 0.4707], ["O", 0.7164, 0.7022, 0.6456], ["B", 0.827, 0.6291, 0.8702], ["O", 0.3195, 0.9689, 0.9541], ["O", 0.1188, 0.6001, 0.9842], ["O", 0.5031, 0.9497, 0.5055], ["O", 0.5444, 0.0906, 0.6897], ["O", 0.449, 0.9299, 0.5917], ["O", 0.8802, 0.3407, 0.8476], ["O", 0.3185, 0.2442, 0.4912], ["B", 0.6635, 0.2052, 0.8583], ["B", 0.1165, 0.1221, 0.7611], ["B", 0.5903, 0.8731, 0.5073], ["O", 0.6027, 0.511, 0.8857], ["B", 0.3372, 0.6455, 0.4975], ["O", 0.6248, 0.1005, 0.7524], ["B", 0.068, 0.3208, 0.542], ["O", 0.5007, 0.9486, 0.7367], ["B", 0.3619, 0.4052, 0.7828], ["B", 0.6024, 0.3597, 0.6945], ["O", 0.6091, 0.9434, 0.7947], ["B", 0.3486, 0.6002, 0.8153], ["O", 0.581, 0.2652, 0.6071], ["B", 0.9274, 0.2661, 0.4625], ["O", 0.0761, 0.9971, 0.9234], ["O", 0.8864, 0.3576, 0.4428], ["B", 0.5642, 0.658, 0.4912], ["O", 0.4287, 0.1424, 0.593], ["B", 0.5173, 0.5503, 0.7076], ["B", 0.6236, 0.6238, 0.8873], ["O", 0.2888, 0.7059, 0.8057], ["O", 0.2545, 0.6967, 0.7368], ["O", 0.2556, 0.9031, 0.8163], ["O", 0.9005, 0.8109, 0.6996], ["B", 0.6889, 0.6623, 0.6806], ["O", 0.76, 0.9197, 0.8402], ["O", 0.512, 0.2154, 0.5002], ["O", 0.8681, 0.1098, 0.5403], ["O", 0.9222, 0.6944, 0.8746], ["B", 0.9756, 0.8932, 0.7106], ["B", 0.2007, 0.0005, 0.4907], ["O", 0.6787, 0.8975, 0.5308], ["B", 0.6475, 0.1661, 0.9313], ["O", 0.4448, 0.6318, 0.4804], ["B", 0.5105, 0.3284, 0.8306], ["B", 0.014, 0.8988, 0.5006], ["O", 0.4532, 0.349, 0.7969], ["O", 0.9192, 0.7159, 0.5943], ["O", 0.7433, 0.0885, 0.9392]]}, "structure_after_r2scan": {"lattice_angstrom": [[11.81, 0.0, 0.0], [0.0, 11.81, 0.0], [0.0, 0.0, 34.647]], "sites_fractional": [["In", 0.0114, 0.0281, 0.4285], ["In", 0.202, 0.2442, 0.4404], ["In", 0.9805, 0.498, 0.4205], ["In", 0.274, 0.7739, 0.4267], ["In", 0.5024, 0.0122, 0.4146], ["In", 0.7372, 0.2448, 0.4191], ["In", 0.496, 0.4988, 0.4306], ["In", 0.7264, 0.7227, 0.4352], ["P", 0.1261, 0.3726, 0.3845], ["P", 0.3589, 0.1422, 0.3859], ["P", 0.1243, 0.8777, 0.3862], ["P", 0.3758, 0.6246, 0.385], ["P", 0.6179, 0.3809, 0.3821], ["P", 0.8755, 0.1227, 0.3812], ["P", 0.6328, 0.8675, 0.3856], ["P", 0.8613, 0.631, 0.3823], ["In", 0.0024, 0.2522, 0.3409], ["In", 0.2505, 0.0018, 0.3427], ["In", 0.0009, 0.7511, 0.3428], ["In", 0.2502, 0.4993, 0.3421], ["In", 0.4941, 0.2489, 0.3416], ["In", 0.7497, 0.9945, 0.3408], ["In", 0.5009, 0.7488, 0.3418], ["In", 0.7494, 0.4989, 0.3401], ["P", 0.125, 0.125, 0.2982], ["P", 0.375, 0.375, 0.2982], ["P", 0.125, 0.625, 0.2982], ["P", 0.375, 0.875, 0.2982], ["P", 0.625, 0.125, 0.2982], ["P", 0.875, 0.375, 0.2982], ["P", 0.625, 0.625, 0.2982], ["P", 0.875, 0.875, 0.2982], ["In", 0.0, 0.0, 0.2556], ["In", 0.25, 0.25, 0.2556], ["In", 0.0, 0.5, 0.2556], ["In", 0.25, 0.75, 0.2556], ["In", 0.5, 0.0, 0.2556], ["In", 0.75, 0.25, 0.2556], ["In", 0.5, 0.5, 0.2556], ["In", 0.75, 0.75, 0.2556], ["P", 0.125, 0.375, 0.213], ["P", 0.375, 0.125, 0.213], ["P", 0.125, 0.875, 0.213], ["P", 0.375, 0.625, 0.213], ["P", 0.625, 0.375, 0.213], ["P", 0.875, 0.125, 0.213], ["P", 0.625, 0.875, 0.213], ["P", 0.875, 0.625, 0.213], ["In", 0.0, 0.25, 0.1704], ["In", 0.25, 0.0, 0.1704], ["In", 0.0, 0.75, 0.1704], ["In", 0.25, 0.5, 0.1704], ["In", 0.5, 0.25, 0.1704], ["In", 0.75, 0.0, 0.1704], ["In", 0.5, 0.75, 0.1704], ["In", 0.75, 0.5, 0.1704], ["P", 0.125, 0.125, 0.1278], ["P", 0.375, 0.375, 0.1278], ["P", 0.125, 0.625, 0.1278], ["P", 0.375, 0.875, 0.1278], ["P", 0.625, 0.125, 0.1278], ["P", 0.875, 0.375, 0.1278], ["P", 0.625, 0.625, 0.1278], ["P", 0.875, 0.875, 0.1278], ["In", 0.9955, 0.0056, 0.0842], ["In", 0.2509, 0.2485, 0.0872], ["In", 0.9953, 0.5039, 0.0868], ["In", 0.2514, 0.751, 0.086], ["In", 0.5029, 0.9984, 0.0844], ["In", 0.7453, 0.252, 0.0836], ["In", 0.5015, 0.4984, 0.0854], ["In", 0.7485, 0.7523, 0.0846], ["P", 0.1187, 0.3723, 0.0468], ["P", 0.3759, 0.1288, 0.0433], ["P", 0.1204, 0.8686, 0.0428], ["P", 0.3849, 0.6342, 0.0433], ["P", 0.6127, 0.3701, 0.0402], ["P", 0.8781, 0.1389, 0.0389], ["P", 0.6302, 0.8788, 0.0379], ["P", 0.8715, 0.6223, 0.042], ["In", 0.0057, 0.2713, 0.9948], ["In", 0.2323, 0.014, 0.0074], ["In", 0.9815, 0.7589, 0.0003], ["In", 0.2448, 0.506, 0.0128], ["In", 0.4733, 0.2602, 0.9938], ["In", 0.7827, 0.9854, 0.9984], ["In", 0.5369, 0.72, 0.9979], ["In", 0.7381, 0.5015, 0.0011], ["B", 0.9554, 0.1586, 0.5572], ["O", 0.4684, 0.5099, 0.5614], ["O", 0.5521, 0.2469, 0.8315], ["O", 0.1658, 0.275, 0.5346], ["O", 0.8105, 0.897, 0.5733], ["B", 0.9901, 0.6198, 0.7537], ["B", 0.5702, 0.0431, 0.7662], ["O", 0.9753, 0.2509, 0.6694], ["O", 0.0977, 0.3247, 0.9464], ["B", 0.4569, 0.228, 0.6155], ["O", 0.3852, 0.6106, 0.7261], ["B", 0.3974, 0.0232, 0.6054], ["O", 0.2062, 0.4046, 0.4825], ["O", 0.0722, 0.5482, 0.4664], ["B", 0.9037, 0.841, 0.586], ["B", 0.0315, 0.2421, 0.7034], ["O", 0.0573, 0.818, 0.9002], ["O", 0.4913, 0.9941, 0.9354], ["B", 0.0689, 0.5901, 0.9473], ["O", 0.7211, 0.6525, 0.708], ["B", 0.4222, 0.9058, 0.9491], ["O", 0.1025, 0.0698, 0.8319], ["B", 0.169, 0.6952, 0.7762], ["O", 0.4622, 0.3505, 0.4588], ["B", 0.3871, 0.9379, 0.4865], ["O", 0.8974, 0.8852, 0.9724], ["O", 0.8648, 0.533, 0.5928], ["O", 0.3382, 0.381, 0.5375], ["B", 0.9787, 0.7341, 0.9053], ["B", 0.4532, 0.0366, 0.7104], ["O", 0.9284, 0.9397, 0.4695], ["O", 0.103, 0.9361, 0.5055], ["B", 0.8925, 0.9078, 0.778], ["B", 0.303, 0.8986, 0.6913], ["O", 0.7063, 0.7002, 0.8834], ["B", 0.3706, 0.4896, 0.5414], ["O", 0.0592, 0.6748, 0.7809], ["B", 0.63, 0.7265, 0.609], ["O", 0.3588, 0.8001, 0.7025], ["B", 0.6024, 0.1464, 0.4857], ["O", 0.6139, 0.2921, 0.7091], ["B", 0.3261, 0.7096, 0.723], ["O", 0.7011, 0.4123, 0.5949], ["O", 0.2799, 0.5075, 0.8081], ["B", 0.5457, 0.5958, 0.5601], ["B", 0.0108, 0.4394, 0.7139], ["B", 0.7145, 0.957, 0.8057], ["O", 0.9853, 0.6728, 0.9395], ["B", 0.7044, 0.8677, 0.5619], ["O", 0.0764, 0.1414, 0.7162], ["B", 0.2879, 0.3529, 0.7193], ["O", 0.1734, 0.0579, 0.4547], ["O", 0.5867, 0.6275, 0.5962], ["O", 0.0382, 0.5295, 0.7366], ["B", 0.1087, 0.4677, 0.4906], ["O", 0.9968, 0.9251, 0.6805], ["O", 0.3625, 0.9977, 0.6909], ["O", 0.3714, 0.6219, 0.8556], ["O", 0.8583, 0.3857, 0.9704], ["O", 0.6021, 0.1938, 0.8955], ["B", 0.8746, 0.9361, 0.8466], ["O", 0.1914, 0.8938, 0.6839], ["O", 0.4574, 0.4466, 0.9262], ["B", 0.0383, 0.0059, 0.6038], ["B", 0.8929, 0.7153, 0.5065], ["O", 0.9615, 0.8982, 0.747], ["O", 0.2624, 0.7208, 0.482], ["O", 0.2575, 0.3907, 0.6824], ["O", 0.6854, 0.1289, 0.5127], ["O", 0.2594, 0.4183, 0.9175], ["O", 0.3058, 0.5789, 0.5279], ["O", 0.0481, 0.3357, 0.7263], ["B", 0.8429, 0.1581, 0.9298], ["O", 0.3491, 0.3936, 0.9791], ["B", 0.7987, 0.1454, 0.5092], ["O", 0.9969, 0.9005, 0.5973], ["B", 0.399, 0.0662, 0.9441], ["B", 0.8322, 0.4572, 0.8668], ["O", 0.3483, 0.8212, 0.8556], ["O", 0.6283, 0.8219, 0.5872], ["O", 0.2943, 0.9806, 0.5037], ["O", 0.9404, 0.1843, 0.8436], ["O", 0.5854, 0.6448, 0.5277], ["O", 0.8657, 0.3587, 0.6265], ["O", 0.0282, 0.2201, 0.4597], ["O", 0.9241, 0.9598, 0.881], ["O", 0.8338, 0.2653, 0.9151], ["B", 0.931, 0.3546, 0.6578], ["O", 0.0856, 0.5106, 0.92], ["O", 0.6208, 0.1207, 0.447], ["O", 0.6432, 0.6136, 0.9711], ["O", 0.8828, 0.6549, 0.748], ["O", 0.0194, 0.1023, 0.5835], ["O", 0.4592, 0.4044, 0.8599], ["B", 0.0155, 0.1395, 0.8188], ["B", 0.3301, 0.3005, 0.6723], ["O", 0.3889, 0.909, 0.4476], ["O", 0.5805, 0.7774, 0.4769], ["O", 0.2661, 0.4016, 0.7534], ["B", 0.146, 0.4108, 0.929], ["O", 0.8324, 0.4598, 0.9067], ["O", 0.5153, 0.738, 0.881], ["B", 0.2546, 0.3299, 0.5134], ["O", 0.3741, 0.2741, 0.6385], ["O", 0.9399, 0.9092, 0.8145], ["O", 0.0456, 0.4338, 0.5223], ["O", 0.1057, 0.1087, 0.9804], ["O", 0.6082, 0.4157, 0.655], ["O", 0.8609, 0.6352, 0.5339], ["B", 0.6201, 0.37, 0.6186], ["O", 0.7414, 0.1981, 0.8452], ["O", 0.4351, 0.7992, 0.9571], ["B", 0.5851, 0.1848, 0.7181], ["O", 0.5373, 0.6427, 0.6833], ["B", 0.0201, 0.9286, 0.9002], ["O", 0.8324, 0.2051, 0.4765], ["O", 0.8119, 0.5581, 0.8492], ["O", 0.6154, 0.2018, 0.9647], ["B", 0.4972, 0.4656, 0.8901], ["B", 0.8448, 0.3708, 0.9318], ["O", 0.9709, 0.2722, 0.5513], ["B", 0.4129, 0.7277, 0.8655], ["O", 0.9429, 0.1292, 0.9458], ["B", 0.8111, 0.4394, 0.604], ["B", 0.4293, 0.2654, 0.4811], ["B", 0.3529, 0.4146, 0.9401], ["O", 0.3504, 0.2566, 0.7099], ["O", 0.9626, 0.8027, 0.5189], ["B", 0.1567, 0.0045, 0.8051], ["B", 0.822, 0.6997, 0.7174], ["B", 0.0466, 0.0761, 0.9489], ["O", 0.3819, 0.1736, 0.9482], ["O", 0.0044, 0.1567, 0.7797], ["B", 0.8757, 0.6332, 0.5726], ["O", 0.6241, 0.5913, 0.4589], ["O", 0.1123, 0.0151, 0.6349], ["B", 0.2635, 0.8178, 0.8297], ["O", 0.9502, 0.4498, 0.6806], ["O", 0.1609, 0.0353, 0.7671], ["O", 0.7785, 0.9263, 0.7739], ["O", 0.5068, 0.4601, 0.7121], ["B", 0.8438, 0.2503, 0.8455], ["B", 0.1027, 0.947, 0.6661], ["O", 0.8607, 0.7044, 0.4698], ["O", 0.6777, 0.7297, 0.6456], ["B", 0.8047, 0.6537, 0.8714], ["O", 0.3204, 0.974, 0.9549], ["O", 0.1208, 0.6024, 0.9816], ["O", 0.4864, 0.9325, 0.5077], ["O", 0.5199, 0.1191, 0.6939], ["O", 0.3642, 0.927, 0.6111], ["O", 0.854, 0.3654, 0.8447], ["O", 0.314, 0.2412, 0.4886], ["B", 0.6327, 0.2128, 0.8582], ["B", 0.0814, 0.1118, 0.7539], ["B", 0.5785, 0.8632, 0.5039], ["O", 0.5809, 0.544, 0.8844], ["B", 0.333, 0.6432, 0.4965], ["O", 0.6226, 0.1384, 0.7523], ["B", 0.0642, 0.3269, 0.537], ["O", 0.4788, 0.9979, 0.7472], ["B", 0.3203, 0.4131, 0.7876], ["B", 0.5761, 0.3881, 0.6912], ["O", 0.6073, 0.9934, 0.7998], ["B", 0.2988, 0.6027, 0.8266], ["O", 0.553, 0.283, 0.6063], ["B", 0.9257, 0.2665, 0.4605], ["O", 0.083, 0.0011, 0.9221], ["O", 0.8831, 0.3569, 0.4403], ["B", 0.5568, 0.6544, 0.4875], ["O", 0.4405, 0.1234, 0.5992], ["B", 0.4795, 0.572, 0.7063], ["B", 0.5998, 0.6565, 0.8843], ["O", 0.2371, 0.7045, 0.8134], ["O", 0.2258, 0.7144, 0.7442], ["O", 0.2059, 0.9028, 0.8152], ["O", 0.8617, 0.7927, 0.6988], ["B", 0.6471, 0.6744, 0.6778], ["O", 0.76, 0.9501, 0.842], ["O", 0.5018, 0.1882, 0.4977], ["O", 0.8696, 0.1077, 0.5372], ["O", 0.9015, 0.7142, 0.878], ["B", 0.941, 0.8717, 0.7086], ["B", 0.1878, 0.9945, 0.4877], ["O", 0.6738, 0.8862, 0.5247], ["B", 0.6477, 0.1635, 0.9309], ["O", 0.4387, 0.6203, 0.4786], ["B", 0.472, 0.3294, 0.8311], ["B", 0.9955, 0.8945, 0.4969], ["O", 0.4001, 0.3385, 0.7995], ["O", 0.9023, 0.7266, 0.5939], ["O", 0.7486, 0.0924, 0.9327]]}, "definitions": "The barrier for holes is the channel's valence edge less the insulator's, and that for electrons is the insulator's conduction edge less the channel's. By our own rule, the glass's valence edge passes over one filled level for every 20 anions, which in oxides usually puts it 0.2 to 0.7 eV under the highest, and with nitrogen can put it further. Its conduction edge passes over up to as many empty levels that are spread over fewer than ten atoms.", "run_times": ["r²SCAN and HSE06 on the channel's crystal in our DFT code (8 atoms): 28 s on 16 vCPUs (AMD EPYC).", "melt, quench and vibrations of the glass with PET-MAD, 6 runs (130 atoms): 1,594 to 1,760 s each on 4 vCPUs (Intel Xeon).", "r²SCAN relaxation of the glass in our DFT code, 6 runs (130 atoms): 505 to 1,236 s each on 16 vCPUs (AMD EPYC, Intel Xeon).", "levels of the glass in our DFT code, once with HSE06 and twice with dielectric-dependent PBE0, 6 runs (130 atoms): 222 to 370 s each on 16 vCPUs (AMD EPYC, Intel Xeon).", "melt and quench of the insulator on the channel with PET-MAD, 10 runs (280 atoms): 940 to 2,915 s each on 16 vCPUs (AMD EPYC, Intel Xeon).", "r²SCAN relaxation of the stack in our DFT code, 10 runs (280 atoms): 222 to 887 s each on 16 vCPUs (AMD EPYC, Intel Xeon)."]}